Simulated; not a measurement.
{"formula": "As2TeSeI2", "space_group": "Pm", "property": "effective masses", "method": {"name": "r²SCAN+rVV10 without spin–orbit coupling or phonons, as the bare bands' conductivity masses, averaged over each edge's carriers at 300 K", "program": "The DFT code and BoltzTraP2 26.3.1", "known_error": "In our tests against HSE06 with spin–orbit coupling, r²SCAN's mean masses were 8% off for the electrons of 12 semiconductors and 13% off for the holes of nine, which were mostly too light."}, "notes": ["The layers lie in the ab plane.", "A carrier's mass is the harmonic mean over directions.", "The distance to the next band is the least at one k-point, among the states within 0.1 eV of the edge.", "Spin–orbit coupling on its heavy atoms can change the masses markedly.", "Coordinates of k are in the reciprocal axes of the conventional cell.", "The remaining notes are on the crystal's structure and ground state.", "The gap in r²SCAN+rVV10 is typically 20 to 30% too narrow, by our tests.", "With spin–orbit coupling a gap in r²SCAN+rVV10 is usually too narrow, so it needn't be nearer the real one than the gap without."], "caution": "Some of these results are doubtful; see the notes after them.", "structure": {"cell": {"a": 6.989, "b": 3.975, "c": 6.822, "beta": 91.26}, "sites": [["As", "1a", 0, 0, 0], ["As", "1b", 0.441, 0.5, 1.0039], ["Te", "1a", 0.3048, 0, 0.25], ["Se", "1b", 0.1421, 0.5, 0.7942], ["I", "1a", 0.6221, 0, 0.7273], ["I", "1b", 0.8211, 0.5, 0.2696]], "relaxed_in": "r²SCAN+rVV10", "starting_structure": "a calculated one from the Open Quantum Materials Database"}, "values": {"electron_mass_mₑ": 0.3, "electron_masses_by_direction_mₑ": {"along b": 0.17, "at 5° from [10−1]": 0.29, "at 6° from [101]": 1.7}, "electron_mass_within_layers_mₑ": 0.24, "electron_density_of_states_mass_mₑ": 0.74, "effective_density_of_conduction_states_at_300_K_per_cm3": 1.6e+19, "conduction_bottom_at": "near k = (0.35, 0, −0.11)", "distance_to_the_next_conduction_band_eV": 0.39, "hole_mass_mₑ": 0.88, "hole_masses_by_direction_mₑ": {"along b": 0.57, "at 16° from the normal to the bc plane": 0.77, "at 16° from c": 2.9}, "hole_mass_within_layers_mₑ": 0.67, "hole_density_of_states_mass_mₑ": 3.8, "effective_density_of_valence_states_at_300_K_per_cm3": 1.9e+20, "valence_top_at": "near k = (0.34, 0.11, 0.04)", "distance_to_the_next_valence_band_eV": 0.27}, "ground_state": {"method": "r²SCAN+rVV10", "program": "dft", "energy_above_hull_meV_per_atom": 10, "magnetic_order": "none"}, "notes_on_the_results": {"notes": ["HSE06 puts the conduction bottom at zone-boundary point k = (0, 0, 0.5), so the electrons' masses may differ from these."]}, "run_times": {"this_property": ["r²SCAN+rVV10 single point with band energies, 3 runs (6 atoms, 48 k-points): from 8 s (bands at 2 k-points) to 26 s (bands at 80 k-points) on 4 vCPUs (Intel Xeon), summing to 53 s.", "r²SCAN+rVV10 single point with band energies, 4 runs (6 atoms, 48 k-points): from 11 s (bands at 260 k-points) to 13 s (bands at 320 k-points) on 16 vCPUs (AMD EPYC), summing to 47 s.", "BoltzTraP2, band interpolation and Boltzmann transport (6 atoms, 4 bands, 587 irreducible k-points): 30 s on 4 vCPUs (AMD EPYC).", "Together these used 18 vCPU-minutes."]}}